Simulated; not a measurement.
{"formula": "ZnCrSnSe4", "space_group": "Imma", "property": "electric field gradients and quadrupole couplings", "method": {"name": "r²SCAN", "program": "dft", "known_error": "In our tests on 74 crystals, none a known magnet or with a U, 83 quadrupole couplings lay typically 10% from the measured ones, but small ones can be far off, and in four salts with nearly degenerate d orbitals Fe's Mössbauer splittings were mostly 1.6 to 3 times too large."}, "notes": ["The gradients are for atoms at rest. Vzz is the tensor's principal value of largest size. A coupling is the size of eQVzz/h, for the isotope's tabulated quadrupole moment Q (Stone, IAEA, INDC(NDS)-0833, 2021). A site's number counts its element's sites in the structure's order.", "Spin–orbit coupling is left out, which can move the gradients at and beside Sn. In our tests it moved some heavy elements' by next to nothing, and Bi's in Bi₂Se₃ by over half.", "The gradients are those of the magnetic state, whose order, uneven filling of the orbitals or slight distortion can give a site a gradient or an asymmetry that the structure's symmetry forbids. Where it makes a site's atoms differ, the largest is given. An NQR line leaves out the hyperfine field of that order, which would split it.", "The remaining notes are on the crystal's structure and ground state.", "Without a U, r²SCAN can turn an insulating sulfide or selenide with moments into a metal, as r²SCAN did GaV₄S₈ in our tests, though most such metals had no gap in HSE06 either.", "r²SCAN can give a metal moments that are too large, or that the real one lacks, and can choose the wrong order."], "caution": "Some of these results are doubtful; see the notes after them.", "values": {"sites": {"Zn": {"Vzz_1e21_V_per_m2": 1.64, "asymmetry": 0.57, "Vzz_axis": "along a", "isotope": "67Zn", "quadrupole_coupling_size_MHz": 4.85, "highest_NQR_line_MHz": 1.38}, "Cr": {"Vzz_1e21_V_per_m2": -0.44, "asymmetry": 0.59, "isotope": "53Cr", "quadrupole_coupling_size_MHz": 1.61, "highest_NQR_line_MHz": 0.852}, "Sn": {"Vzz_1e21_V_per_m2": -1.74, "asymmetry": 0.1}, "Se1": {"Vzz_1e21_V_per_m2": -8.18, "asymmetry": 0.94}, "Se2": {"Vzz_1e21_V_per_m2": 7.63, "asymmetry": 0.02}}}, "structure": {"cell": {"a": 7.733, "b": 7.726, "c": 10.929}, "sites": [["Zn", "4e", 0, 0.25, 0.629], ["Cr", "4c", 0.25, 0.25, 0.25], ["Sn", "4a", 0, 0, 0], ["Se", "8h", 0, 0.0235, 0.2516], ["Se", "8i", 0.2464, 0.25, 0.4834]], "relaxed_in": "r²SCAN", "starting_structure": "a calculated one from the Alexandria database"}, "ground_state": {"method": "r²SCAN", "program": "dft", "energy_above_hull_meV_per_atom": 81, "magnetic_order": "ferromagnetic"}, "notes_on_the_results": {"notes": ["At Cr, Sn, Se1 and Se2, a coarser mesh of k-points may change the gradient by up to a quarter, or by 0.04 × 10²¹ V/m² where it is small.", "Where the asymmetry is near 1, Vzz's sign and axis say little."]}, "run_times": {"this_property": ["r²SCAN single point with electric field gradients, 2 runs (14 atoms, spin-polarised): 28 s (300 k-points) and 79 s (576 k-points) on 16 vCPUs (AMD EPYC)."]}}